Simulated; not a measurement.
{"formula": "Y3Ru8B6", "space_group": "Fmmm", "property": "relaxed structure and formation energy", "method": {"name": "r²SCAN", "program": "dft", "known_error": "On alloys and other crystals with few anions or none in our tests, it missed measured formation enthalpies by 0.05 eV per atom and volumes by 1.5% on average. Its competing phases and elements may have used any of our builds. Put on one zero, their energies agreed within 0.13 meV per atom in nine of ten, but about one magnetic run in fifty ended in another state."}, "notes": ["A learned potential took the relaxation's first steps, and DFT finished it. No distortion of lower symmetry was looked for, except any that an order of spins or orbitals brings, so the crystal may be unstable against one.", "The hull is built from a list of measured and predicted phases of these elements, in the same method. Most of those were relaxed by a learned potential and then loosely by DFT, which in a few left the potential's cell as it was.", "In our tests the cohesive energies of 22 transition metals missed by 0.4 eV per atom on average, and a compound carries its elements' errors in proportion.", "The states at the Fermi level are averaged over about 0.1 eV.", "A label such as Y1 counts that element's sites, in the structure's order.", "The formation energy is relative to hcp Y (ferromagnetic in r²SCAN, unlike the real metal; the moments lower that metal by about 40 meV per Y atom), hcp Ru and α-rhombohedral B.", "Our list of phases has no other structure of this formula, so none was compared."], "caution": "Some of these results are doubtful; see the notes after them.", "values": {"formation_energy_eV_per_atom": -0.533, "energy_above_hull_meV_per_atom": 11, "cohesive_energy_eV_per_atom": 6.41, "band_gap_eV": 0.0, "states_at_fermi_level_per_eV_per_atom": 0.63, "unenhanced_sommerfeld_coefficient_mJ_per_K2_per_mol_of_atoms": 1.49, "density_g_per_cm3": 8.32, "volume_Å3_per_atom": 13.38, "magnetic_order": "ferromagnetic", "kind_of_order_is_decided_in_this_method": false, "net_moment_μB_per_formula_unit": 0.83, "dimensions_of_bonding": 3, "is_polar": false, "nearest_neighbours_Å": {"Ru–B": 2.11, "Y–B": 2.97}, "neighbours": {"Y1": "6 B (2 at 3.06 and 4 at 3.21 Å), 12 Ru (4 at 3.11 and 8 at 3.14 Å) and 2 Y at 3.17 Å", "Y2": "8 B (2 at 2.97, 4 at 3.13 and 2 at 3.24 Å), 10 Ru (4 at 2.99, 4 at 3.18 and 2 at 3.23 Å) and 3 Y (1 at 3.17 and 2 at 3.66 Å)", "Ru1": "4 B at 2.11 Å, 4 Ru (2 at 2.74 and 2 at 2.84 Å) and 4 Y at 2.99 Å", "Ru2": "4 B (2 at 2.17 and 2 at 2.22 Å), 5 Ru (4 at 2.74 and 1 at 2.93 Å) and 4 Y (2 at 3.11 and 2 at 3.23 Å)", "Ru3": "4 B (2 at 2.17 and 2 at 2.21 Å), 6 Ru (4 at 2.74, 1 at 2.84 and 1 at 3.07 Å) and 4 Y (2 at 3.14 and 2 at 3.18 Å)", "B1": "6 Ru (4 at 2.17 and 2 at 2.22 Å) and 3 Y (1 at 3.06 and 2 at 3.21 Å)", "B2": "5 Ru (2 at 2.11, 1 at 2.17 and 2 at 2.21 Å) and 4 Y (1 at 2.97, 2 at 3.13 and 1 at 3.24 Å)"}, "lowest_mixture_of_other_formulas": [{"formula": "YRu2B2", "space_group": "Fddd", "share_of_atoms": 0.882, "formation_energy_eV_per_atom": -0.617, "structure_is_by_analogy": true}, {"formula": "Ru", "share_of_atoms": 0.118}], "energy_above_that_mixture_meV_per_atom": 11}, "structure": {"cell": {"a": 5.485, "b": 9.466, "c": 17.525}, "sites": [["Y", "4a", 0, 0, 0], ["Y", "8i", 0, 0, 0.1807], ["Ru", "8f", 0.25, 0.25, 0.25], ["Ru", "8i", 0, 0, 0.4163], ["Ru", "16j", 0.25, 0.25, 0.0877], ["B", "8h", 0, 0.3234, 0], ["B", "16m", 0, 0.1582, 0.3269]], "relaxed_in": "r²SCAN", "before_relaxation": {"source": "a guess, made by putting other elements into another crystal's structure, and relaxing or resizing it with learned potentials", "space_group": "Fmmm", "cell": {"a": 5.463, "b": 9.597, "c": 17.417}, "sites": [["Y", "4a", 0, 0, 0], ["Y", "8i", 0, 0, 0.1811], ["Ru", "8f", 0.25, 0.25, 0.25], ["Ru", "8i", 0, 0, 0.4155], ["Ru", "16j", 0.25, 0.25, 0.0865], ["B", "8h", 0, 0.3281, 0], ["B", "16m", 0, 0.1576, 0.3264]]}}, "notes_on_the_results": {"notes": ["The relaxed crystal is itself among the listed phases, one built by analogy with a form of La₃Ru₈B₆.", "The magnetic order is undecided, since the lowest states are too close to rank with confidence. DFT often gives a metal weak moments that the real one lacks, so this one's may not be real."]}, "run_times": {"relaxation_and_ground_state": ["The learned potential PET-MAD, first guess at the structure, which DFT may not use (17 atoms): 15 s on 4 vCPUs (AMD EPYC).", "r²SCAN single point, 2 runs (17 atoms): 14 s (135 k-points, light settings) and 25 s (48 k-points, spin-polarised) on 4 vCPUs (AMD EPYC).", "r²SCAN single point, 14 runs: from 9 s (17 atoms, 135 k-points, spin-polarised, light settings) to 1.8 min (34 atoms, 96 k-points, spin-polarised, light settings) on 16 vCPUs (AMD EPYC), summing to 11 min.", "r²SCAN relaxation, 2 runs (17 atoms): 17 s (384 k-points, 4 steps) and 39 s (192 k-points, spin-polarised, 5 steps) on 16 vCPUs (AMD EPYC).", "r²SCAN single point with band energies (17 atoms, 384 k-points, bands at 200 k-points, spin-polarised): 39 s on 16 vCPUs (AMD EPYC).", "Together these used 3.3 vCPU-hours."]}}